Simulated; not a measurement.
{"formula": "FeCo5Pt6", "space_group": "Immm", "property": "Bader charges", "method": {"name": "r²SCAN, with Bader's analysis of the density", "program": "our DFT code", "known_error": "In our tests on over 100 crystals, our DFT code's and VASP's mean charges of an element differed by 0.01 e in the median, and by about 0.3 e at most, in perchlorates, where our DFT code's match a calculation with all the electrons."}, "notes": ["A Bader charge is not an oxidation state: in a salt it's usually smaller, and in an alloy it also counts how the atoms share the space.", "Our own script averages the atoms' charges, and gives any maximum of the density on a bond between two like atoms of a non-metal or metalloid to those atoms.", "Electrons between the atoms, as in an electride, count as an atom's unless the density has a maximum there.", "The values leave out spin–orbit coupling.", "The remaining notes are on the crystal's structure and ground state.", "r²SCAN puts the magnetic metals Cr, Fe and Co too low in energy beside many of their compounds, so one that has been made can seem unstable, most of all where that element is among its competing phases.", "r²SCAN can give a metal moments that are too large, or that the real one lacks, and can choose the wrong order."], "values": {"mean_charges_e": {"Fe": 0.87, "Co": 0.56, "Pt": -0.61}, "mean_basin_volumes_Å3": {"Fe": 9.7, "Co": 10.1, "Pt": 16.9}}, "structure": {"cell": {"a": 3.762, "b": 7.461, "c": 11.526}, "sites": [["Fe", "2a", 0, 0, 0], ["Co", "2d", 0.5, 0, 0.5], ["Co", "4i", 0, 0, 0.3344], ["Co", "4j", 0.5, 0, 0.1689], ["Pt", "4h", 0, 0.2497, 0.5], ["Pt", "8l", 0, 0.2497, 0.1667]], "relaxed_in": "r²SCAN", "starting_structure": "a calculated one from the Alexandria database"}, "ground_state": {"method": "r²SCAN", "program": "our DFT code", "energy_above_hull_meV_per_atom": 11, "magnetic_order": "ferromagnetic"}, "run_times": {"this_property": ["Our DFT code, r²SCAN single point with Bader charges (12 atoms, 648 k-points, spin-polarised): 96 s on 16 vCPUs (AMD EPYC)."]}}